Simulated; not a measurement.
{"formula": "VPd3", "space_group": "Pm-3m", "property": "orbital make-up of the electronic states", "method": {"name": "r²SCAN, with Löwdin's projections of the states", "program": "our DFT code", "known_error": "In our tests on 61 crystals, our DFT code and VASP agreed within 0.05 eV on a centre and 1 point on a share nine times in ten, but another choice of orbitals often changes a share by 10 to 60% of itself, and typically moves a centre by 0.1 eV, or by 0.3 for an early metal's d and 0.7 for a metal's p."}, "notes": ["Our DFT code projects the states on free atoms' orbitals, made orthogonal by Löwdin's method, and our own script averages over energy, so counts and shares are approximate.", "A shell's centre is the mean energy of the middle 80% of its filled states, over all its element's atoms, and its marks are the means around their 10% and 90% points. Its count includes its share of the bonds, so a formally empty shell has one too.", "Energies are from the Fermi level, and states are counted down to −12 eV, or −17 for V 3d. A shell may have gaps between its marks, so its centre is a mean and needn't be a level. Weight in a distant band can pull a mark far out, and the centre too.", "Densities of states are of both spins, and are converged to about 5%, except beside narrow peaks and in dips. Those at the Fermi level are averaged over about 0.1 eV, so beside a steep edge they take in its tail.", "The rest of the states lies in shells that aren't named, such as most elements' outer s, or in no orbital, as between the atoms. Most metals' empty p shells aren't projected on, so their neighbours' counts and shares take in part of that weight.", "The remaining notes are on the crystal's structure and ground state.", "r²SCAN can give a metal moments that are too large, or that the real one lacks, and can choose the wrong order."], "structure": {"cell": {"a": 3.879}, "sites": [["V", "1a", 0, 0, 0], ["Pd", "3c", 0, 0.5, 0.5]], "relaxed_in": "r²SCAN", "starting_structure": "a calculated one from the Materials Project"}, "values": {"filled_shells": {"V 3d": {"electrons_per_atom": 3.7, "centre_eV": -1.88, "lower_mark_eV": -4.7, "upper_mark_eV": -0.2}, "Pd 4d": {"electrons_per_atom": 9.3, "centre_eV": -3.15, "lower_mark_eV": -5.0, "upper_mark_eV": -1.1}}, "states_at_the_fermi_level_per_eV_per_atom": 0.94, "mean_states_per_eV_per_atom_in_ranges_from_the_fermi_level": {"−1.5 to 0 eV": 1.06, "−0.3 to 0 eV": 1.08, "0 to 0.3 eV": 0.88, "0 to 1.5 eV": 0.67}, "shares_at_the_fermi_level_percent": {"V 3d": 57, "Pd 4d": 33, "the rest": 10}, "states_at_the_fermi_level_per_eV_per_atom_of_its_element": {"V 3d": 2.15, "Pd 4d": 0.42}}, "ground_state": {"method": "r²SCAN", "program": "our DFT code", "energy_above_hull_meV_per_atom": 0, "magnetic_order": "antiferromagnetic"}, "notes_on_the_results": {"notes": ["Within 1.5 eV of the Fermi level the density of states, per eV and atom and averaged over about 0.1 eV, is highest (1.46) at −0.30 eV. Within 1.5 eV of the Fermi level it is lowest (0.42) at +1.10 eV."]}, "run_times": {"this_property": ["Our DFT code, r²SCAN single point with density of states (8 atoms, 8×8×8 k-mesh, 15×15×15 k-mesh for the density of states, spin-polarised): 21 s on 16 vCPUs (AMD EPYC)."]}}